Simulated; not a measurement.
{"series": "interstitial H in a stack of amorphous SiO₂ on amorphous InGaZnO₄ (model 2), by its depth at interface 2, amorphous InGaZnO₄ over amorphous SiO₂", "what_changes": "its depth, and with it the local bonds and strain, and the potential of any built-in field, which in a glass is an accident of this small cell", "about": "These values are gathered from the members' own records, and the series may have further members that aren't given here. A pair of members is compared in the methods that have both. The methods disagree on it if two put it in opposite orders, each by more than any stated margin, and it's otherwise too close to tell if one is within that margin. Signs are counted likewise. A percentage is null where the mean size is within the margin. Agreement between methods doesn't show that they're right.", "quantities": [{"quantity": "the formation energy of charge 0, in eV, with atoms exchanged with their elements"}, {"quantity": "the level 0/−1, in eV over the valence edge of amorphous InGaZnO₄", "methods_and_checks": ["Plane-wave PAW DFT, with waves that fade out about a cutoff of 510 eV and end at 561, the one k-point (¼, ¼, ¼) and 0.01 eV of Gaussian smearing. The meta-GGA r²SCAN and the screened hybrid HSE06 each relaxed all the atoms, at a fixed lattice. Each cell is a periodic stack of 200 to 350 atoms or so, and a charge's images are corrected for in a model of layered dielectrics. Each charge has the lowest form that a search found near that site with the charge kept at the defect. Where a level lies outside the stack's gap, one of its charges is only metastable, and may lie several eV over a form that gives its carrier to the bands. A layer's band edges are calculated apart, in the same functional on a k-mesh, and lined up by the potential at its inner atoms. They are the bulk material's, and lack a thin layer's confinement, though a monolayer's are those of the lone sheet. A crystal's have r²SCAN's shift from spin–orbit coupling, which nothing else has, and a glass's lie in the tails of its bands. Against 10 measured levels of dangling bonds at Si and SiC under SiO₂, HSE06 was 0.58 eV off on average (28% of the gap). That failed our check, as it did no better between like cases than predicting no change. On Si its +1/0 levels were on average 0.31 eV too low (28%), and its 0/−1 levels 0.13 eV too high (12%). On SiC those of a C adatom over a second-layer C, which may not be the measured centre, were 2.01 eV too high (62%). Against 46 measured levels of main-group defects in bulk crystals, placed in the middle of such stacks' channels, HSE06 gave a value for 43, and was 0.13 eV off on average (7% of the gap). That missed our marks, but beat predicting no change between like cases. Against 24 measured levels of transition metals placed likewise, HSE06 was 0.18 eV off on average (13% of the gap). That passed our check. Against 9 measured levels in insulators, which are less surely assigned, HSE06 gave a value for 7, and was 0.54 eV off on average (8% of the insulator's calculated gap), mostly too low. That missed our marks, but beat predicting no change between like cases. Against 36 measured valence offsets at insulators, HSE06 was 0.73 eV off on average (36% of their size), mostly too low. That missed our marks, but beat predicting no change between like cases. HSE06's isotropic hyperfine couplings were a median of 22% from 9 measured ones. That missed our marks, but beat predicting no change between like cases."], "members": [{"member": "in charge 0, 5.0 Å into the amorphous SiO₂ from interface 2, amorphous InGaZnO₄ over amorphous SiO₂; in charge −1, 5.0 Å into the amorphous SiO₂ from interface 2, amorphous InGaZnO₄ over amorphous SiO₂ (started beside O132)", "note": "In HSE06 these two charges are never the lowest together."}, {"member": "in charge 0, 0.4 Å into the amorphous SiO₂ from interface 2, amorphous InGaZnO₄ over amorphous SiO₂; in charge −1, 1.7 Å into the amorphous SiO₂ from interface 2, amorphous InGaZnO₄ over amorphous SiO₂ (started beside O176)", "note": "In HSE06 these two charges are never the lowest together. In HSE06's charge 0 the H is no atom or hydride, but still a proton on an anion, and each electron beyond charge +1 lies on the stack's own atoms beside it.", "HSE06": 2.14, "HISS": 2.48, "TASK": 1.17, "r²SCAN": 1.3}, {"member": "in charge 0, 0.4 Å into the amorphous SiO₂ from interface 2, amorphous InGaZnO₄ over amorphous SiO₂; in charge −1, 1.7 Å into the amorphous SiO₂ from interface 2, amorphous InGaZnO₄ over amorphous SiO₂ (started beside O70)", "note": "In HSE06 these two charges are never the lowest together. In HSE06's charge 0 the H is no atom or hydride, but still a proton on an anion, and each electron beyond charge +1 lies on the stack's own atoms beside it.", "HSE06": 2.14, "HISS": 2.47, "TASK": 1.19, "r²SCAN": 1.31}, {"member": "in charge 0, 0.9 Å into the amorphous SiO₂ from interface 2, amorphous InGaZnO₄ over amorphous SiO₂; in charge −1, 0.9 Å into the amorphous SiO₂ from interface 2, amorphous InGaZnO₄ over amorphous SiO₂ (started beside O227)", "note": "In HSE06 these two charges are never the lowest together."}, {"member": "in charge 0, 3.5 Å into the amorphous InGaZnO₄ from interface 2, amorphous InGaZnO₄ over amorphous SiO₂; in charge −1, 3.4 Å into the amorphous InGaZnO₄ from interface 2, amorphous InGaZnO₄ over amorphous SiO₂ (started beside O68)", "note": "In HSE06 these two charges are never the lowest together. A cell of twice the area moves HSE06's energy of charge −1 by +0.15 eV, so the values aren't converged to better than that. In a cell of twice the area, charge 0 didn't stay at the defect or gave no result, so it may be bound only by the small cell.", "HSE06": 0.71, "HISS": 1.13, "TASK": -0.11, "r²SCAN": 0.33}]}, {"quantity": "the formation energy of charge −1, in eV, with atoms exchanged with their elements and the Fermi level at the valence edge of amorphous InGaZnO₄"}, {"quantity": "the level +1/0, in eV over the valence edge of amorphous InGaZnO₄", "methods_and_checks": ["Plane-wave PAW DFT, with waves that fade out about a cutoff of 510 eV and end at 561, the one k-point (¼, ¼, ¼) and 0.01 eV of Gaussian smearing. The meta-GGA r²SCAN and the screened hybrid HSE06 each relaxed all the atoms, at a fixed lattice. Each cell is a periodic stack of 200 to 350 atoms or so, and a charge's images are corrected for in a model of layered dielectrics. Each charge has the lowest form that a search found near that site with the charge kept at the defect. Where a level lies outside the stack's gap, one of its charges is only metastable, and may lie several eV over a form that gives its carrier to the bands. A layer's band edges are calculated apart, in the same functional on a k-mesh, and lined up by the potential at its inner atoms. They are the bulk material's, and lack a thin layer's confinement, though a monolayer's are those of the lone sheet. A crystal's have r²SCAN's shift from spin–orbit coupling, which nothing else has, and a glass's lie in the tails of its bands. Against 10 measured levels of dangling bonds at Si and SiC under SiO₂, HSE06 was 0.58 eV off on average (28% of the gap). That failed our check, as it did no better between like cases than predicting no change. On Si its +1/0 levels were on average 0.31 eV too low (28%), and its 0/−1 levels 0.13 eV too high (12%). On SiC those of a C adatom over a second-layer C, which may not be the measured centre, were 2.01 eV too high (62%). Against 46 measured levels of main-group defects in bulk crystals, placed in the middle of such stacks' channels, HSE06 gave a value for 43, and was 0.13 eV off on average (7% of the gap). That missed our marks, but beat predicting no change between like cases. Against 24 measured levels of transition metals placed likewise, HSE06 was 0.18 eV off on average (13% of the gap). That passed our check. Against 9 measured levels in insulators, which are less surely assigned, HSE06 gave a value for 7, and was 0.54 eV off on average (8% of the insulator's calculated gap), mostly too low. That missed our marks, but beat predicting no change between like cases. Against 36 measured valence offsets at insulators, HSE06 was 0.73 eV off on average (36% of their size), mostly too low. That missed our marks, but beat predicting no change between like cases. HSE06's isotropic hyperfine couplings were a median of 22% from 9 measured ones. That missed our marks, but beat predicting no change between like cases."], "members": [{"member": "in charge +1, 4.2 Å into the amorphous SiO₂ from interface 2, amorphous InGaZnO₄ over amorphous SiO₂; in charge 0, 5.0 Å into the amorphous SiO₂ from interface 2, amorphous InGaZnO₄ over amorphous SiO₂ (started beside O132)", "note": "In HSE06 these two charges are never the lowest together."}, {"member": "in charge +1, 2.8 Å into the amorphous SiO₂ from interface 2, amorphous InGaZnO₄ over amorphous SiO₂; in charge 0, 0.4 Å into the amorphous SiO₂ from interface 2, amorphous InGaZnO₄ over amorphous SiO₂ (started beside O176)", "note": "In HSE06 these two charges are never the lowest together. In HSE06's charge 0 the H is no atom or hydride, but still a proton on an anion, and each electron beyond charge +1 lies on the stack's own atoms beside it.", "HSE06": 4.62, "HISS": 5.35, "TASK": 3.76, "r²SCAN": 3.54}, {"member": "in charge +1, 0.6 Å into the amorphous InGaZnO₄ from interface 2, amorphous InGaZnO₄ over amorphous SiO₂; in charge 0, 0.9 Å into the amorphous SiO₂ from interface 2, amorphous InGaZnO₄ over amorphous SiO₂ (started beside O227)", "note": "In HSE06 these two charges are never the lowest together."}, {"member": "in charge +1, 0.8 Å into the amorphous InGaZnO₄ from interface 2, amorphous InGaZnO₄ over amorphous SiO₂; in charge 0, 0.4 Å into the amorphous SiO₂ from interface 2, amorphous InGaZnO₄ over amorphous SiO₂ (started beside O70)", "note": "In HSE06 these two charges are never the lowest together. In HSE06's charge 0 the H is no atom or hydride, but still a proton on an anion, and each electron beyond charge +1 lies on the stack's own atoms beside it.", "HISS": 5.46, "TASK": 3.68, "r²SCAN": 3.64}, {"member": "in charge +1, 5.1 Å into the amorphous InGaZnO₄ from interface 2, amorphous InGaZnO₄ over amorphous SiO₂; in charge 0, 3.5 Å into the amorphous InGaZnO₄ from interface 2, amorphous InGaZnO₄ over amorphous SiO₂ (started beside O68)", "note": "In HSE06 these two charges are never the lowest together. A cell of twice the area moves HSE06's energy of charge −1 by +0.15 eV, so the values aren't converged to better than that. In a cell of twice the area, charge 0 didn't stay at the defect or gave no result, so it may be bound only by the small cell.", "HSE06": 6.64, "HISS": 7.46, "TASK": 5.55, "r²SCAN": 5.07}]}, {"quantity": "the level +1/−1, in eV over the valence edge of amorphous InGaZnO₄", "methods_and_checks": ["Plane-wave PAW DFT, with waves that fade out about a cutoff of 510 eV and end at 561, the one k-point (¼, ¼, ¼) and 0.01 eV of Gaussian smearing. The meta-GGA r²SCAN and the screened hybrid HSE06 each relaxed all the atoms, at a fixed lattice. Each cell is a periodic stack of 200 to 350 atoms or so, and a charge's images are corrected for in a model of layered dielectrics. Each charge has the lowest form that a search found near that site with the charge kept at the defect. Where a level lies outside the stack's gap, one of its charges is only metastable, and may lie several eV over a form that gives its carrier to the bands. A layer's band edges are calculated apart, in the same functional on a k-mesh, and lined up by the potential at its inner atoms. They are the bulk material's, and lack a thin layer's confinement, though a monolayer's are those of the lone sheet. A crystal's have r²SCAN's shift from spin–orbit coupling, which nothing else has, and a glass's lie in the tails of its bands. Against 10 measured levels of dangling bonds at Si and SiC under SiO₂, HSE06 was 0.58 eV off on average (28% of the gap). That failed our check, as it did no better between like cases than predicting no change. On Si its +1/0 levels were on average 0.31 eV too low (28%), and its 0/−1 levels 0.13 eV too high (12%). On SiC those of a C adatom over a second-layer C, which may not be the measured centre, were 2.01 eV too high (62%). Against 46 measured levels of main-group defects in bulk crystals, placed in the middle of such stacks' channels, HSE06 gave a value for 43, and was 0.13 eV off on average (7% of the gap). That missed our marks, but beat predicting no change between like cases. Against 24 measured levels of transition metals placed likewise, HSE06 was 0.18 eV off on average (13% of the gap). That passed our check. Against 9 measured levels in insulators, which are less surely assigned, HSE06 gave a value for 7, and was 0.54 eV off on average (8% of the insulator's calculated gap), mostly too low. That missed our marks, but beat predicting no change between like cases. Against 36 measured valence offsets at insulators, HSE06 was 0.73 eV off on average (36% of their size), mostly too low. That missed our marks, but beat predicting no change between like cases. HSE06's isotropic hyperfine couplings were a median of 22% from 9 measured ones. That missed our marks, but beat predicting no change between like cases."], "members": [{"member": "in charge +1, 4.2 Å into the amorphous SiO₂ from interface 2, amorphous InGaZnO₄ over amorphous SiO₂; in charge −1, 5.0 Å into the amorphous SiO₂ from interface 2, amorphous InGaZnO₄ over amorphous SiO₂ (started beside O132)", "HSE06": 3.55, "HISS": 4.08, "TASK": 2.79, "r²SCAN": 2.64}, {"member": "in charge +1, 2.8 Å into the amorphous SiO₂ from interface 2, amorphous InGaZnO₄ over amorphous SiO₂; in charge −1, 1.7 Å into the amorphous SiO₂ from interface 2, amorphous InGaZnO₄ over amorphous SiO₂ (started beside O176)", "note": "In HSE06's charge 0 the H is no atom or hydride, but still a proton on an anion, and each electron beyond charge +1 lies on the stack's own atoms beside it.", "HSE06": 3.38, "HISS": 3.92, "TASK": 2.46, "r²SCAN": 2.42}, {"member": "in charge +1, 0.8 Å into the amorphous InGaZnO₄ from interface 2, amorphous InGaZnO₄ over amorphous SiO₂; in charge −1, 1.7 Å into the amorphous SiO₂ from interface 2, amorphous InGaZnO₄ over amorphous SiO₂ (started beside O70)", "note": "In HSE06's charge 0 the H is no atom or hydride, but still a proton on an anion, and each electron beyond charge +1 lies on the stack's own atoms beside it.", "HSE06": 3.42, "HISS": 3.96, "r²SCAN": 2.47}, {"member": "in charge +1, 0.6 Å into the amorphous InGaZnO₄ from interface 2, amorphous InGaZnO₄ over amorphous SiO₂; in charge −1, 0.9 Å into the amorphous SiO₂ from interface 2, amorphous InGaZnO₄ over amorphous SiO₂ (started beside O227)", "HSE06": 3.44, "HISS": 4.0, "TASK": 2.46}, {"member": "in charge +1, 2.0 Å into the amorphous SiO₂ from interface 2, amorphous InGaZnO₄ over amorphous SiO₂; in charge −1, 2.5 Å into the amorphous InGaZnO₄ from interface 2, amorphous InGaZnO₄ over amorphous SiO₂ (started beside O100)", "HSE06": 3.44, "HISS": 3.97, "TASK": 2.53, "r²SCAN": 2.51}, {"member": "in charge +1, 0.8 Å into the amorphous InGaZnO₄ from interface 2, amorphous InGaZnO₄ over amorphous SiO₂; in charge −1, 2.5 Å into the amorphous InGaZnO₄ from interface 2, amorphous InGaZnO₄ over amorphous SiO₂ (started beside O101)", "HSE06": 3.51, "HISS": 4.06, "TASK": 2.62, "r²SCAN": 2.57}, {"member": "in charge +1, 5.1 Å into the amorphous InGaZnO₄ from interface 2, amorphous InGaZnO₄ over amorphous SiO₂; in charge −1, 3.4 Å into the amorphous InGaZnO₄ from interface 2, amorphous InGaZnO₄ over amorphous SiO₂ (started beside O68)", "note": "A cell of twice the area moves HSE06's energy of charge −1 by +0.15 eV, so the values aren't converged to better than that. In a cell of twice the area, charge 0 didn't stay at the defect or gave no result, so it may be bound only by the small cell.", "HSE06": 3.68, "HISS": 4.29, "TASK": 2.72, "r²SCAN": 2.7}, {"member": "in charge +1, 5.1 Å into the amorphous InGaZnO₄ from interface 2, amorphous InGaZnO₄ over amorphous SiO₂; in charge −1, 5.5 Å into the amorphous InGaZnO₄ from interface 2, amorphous InGaZnO₄ over amorphous SiO₂ (started beside O65)", "HSE06": 3.83, "HISS": 4.4}]}, {"quantity": "the formation energy of charge +1, in eV, with atoms exchanged with their elements and the Fermi level at the valence edge of amorphous InGaZnO₄"}]}